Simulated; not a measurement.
{"formula": "NbRuSb", "space_group": "F-43m", "property": "band gap", "method": {"name": "HSE06, without phonons or spin–orbit coupling, but for the values that name the coupling", "program": "dft", "known_error": "In our tests on 13 compounds of Ru, Rh or Os without moments, to which it gave under 2.3 eV, HSE06's gap was always wider than the measured one, by 0.35 eV on average."}, "notes": ["The change that spin–orbit coupling makes to the gap is from HSE06 made self-consistent with it."], "structure": {"cell": {"a": 6.162}, "sites": [["Nb", "4a", 0, 0, 0], ["Ru", "4c", 0.25, 0.25, 0.25], ["Sb", "4b", 0.5, 0.5, 0.5]], "relaxed_in": "r²SCAN", "starting_structure": "a calculated one from the Materials Project"}, "values": {"band_gap_eV": 1.02, "gap_type": "indirect", "valence_top_at": "L", "conduction_bottom_at": "X", "least_direct_gap_eV": 2.33, "least_direct_gap_at": "X", "band_gap_with_spin_orbit_eV": 1.0, "least_direct_gap_with_spin_orbit_eV": 2.22}, "ground_state": {"method": "r²SCAN", "program": "dft", "energy_above_hull_meV_per_atom": 0, "band_gap_eV": 0.57, "band_gap_with_spin_orbit_eV": 0.55, "magnetic_order": "none"}, "run_times": {"this_property": ["HSE06 single point with band energies (3 atoms, 6×6×6 k-mesh, bands at 3 k-points): 15 s on 16 vCPUs (Intel Xeon).", "HSE06 single point (3 atoms, 4×4×4 k-mesh): 3 s on 16 vCPUs (AMD EPYC).", "HSE06+SOC single point (3 atoms, 4×4×4 k-mesh): 17 s on 16 vCPUs (Intel Xeon).", "Together these used 9.3 vCPU-minutes."]}}